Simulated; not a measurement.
{"formula": "CsAuCmTe3", "space_group": "Cmcm", "property": "Mössbauer parameters", "of": {"nucleus": "197Au"}, "method": {"name": "r²SCAN+rVV10", "program": "dft", "known_error": "Those of linear gold(I) were 11 to 38% too small, and those of square-planar gold(III) up to 1.9 mm/s off, most of all where the measured one is near zero. These runs use the DFT code's usual PAW data, as the ground state did."}, "notes": ["The hyperfine field rests on the calculated magnetic order, leaves out its orbital and dipolar parts, which can be as large, and isn't given as a value. It has hardly been tested at this nucleus, and may be several times off.", "Spin–orbit coupling is left out, which can move the gradients at and beside Au, Cm and Te. In our tests it moved some heavy elements' by next to nothing, and Bi's in Bi₂Se₃ by over half.", "The gradients are those of the magnetic state, whose order, uneven filling of the orbitals or slight distortion can give a site a gradient or an asymmetry that the structure's symmetry forbids.", "The remaining notes are on the crystal's structure and ground state.", "Nearly all the compounds of Cm from which the hull is built are copies of like elements' compounds, so a missing competing phase is likelier than usual.", "A non-collinear magnetic order, of which none was calculated, may be lower."], "caution": "The crystal's structure or ground state is in some doubt; see the notes after the results.", "structure": {"cell": {"a": 4.289, "b": 17.337, "c": 11.395}, "sites": [["Cs", "4c", 0, 0.2507, 0.25], ["Au", "4c", 0, 0.5358, 0.25], ["Cm", "4a", 0, 0, 0], ["Te", "4c", 0, 0.9329, 0.25], ["Te", "8f", 0, 0.3743, 0.552]], "relaxed_in": "r²SCAN+rVV10", "starting_structure": "a guess, made by putting other elements into another crystal's structure, with its cell estimated from like compounds, by learned potentials and a fit to DFT's volumes"}, "values": {"sites": {"Au": {"isomer_shift_mm_per_s": null, "quadrupole_splitting_mm_per_s": -0.98, "Vzz_1e21_V_per_m2": -8.78, "asymmetry": 0.59, "Vzz_axis": "along c", "contact_hyperfine_field_T": null}}}, "ground_state": {"method": "r²SCAN+rVV10", "program": "dft", "energy_above_hull_meV_per_atom": 42, "magnetic_order": "antiferromagnetic"}, "notes_on_the_results": {"notes": ["The parameters are for atoms at rest. Velocities are for the γ ray of 77.3 keV. The splitting has the sign of eQVzz, for the ground level's tabulated quadrupole moment Q of +547 mb (Stone, IAEA, INDC(NDS)-0833, 2021).", "At Au the isomer shift comes out as +0.05 mm/s.", "At Au the calculation gives a contact hyperfine field of size 0.7 T.", "By Löwdin's projections in the DFT code, Au's d orbitals hold 9.68 electrons, and dxy + dx²−y² − (dxz + dyz)/2 − dz² is 0.00, with z along the axis of Vzz. These counts move charge from anions to cations, so they compare only between sites with like neighbours, and to about 0.03 electron. A positive imbalance makes Vzz more positive, but uneven p orbitals, which aren't counted, often outweigh it.", "The isomer shift is against a source in Pt, from the density at the nucleus by a straight line that is fitted to the measured shifts of 12 sites. It misses those by nearly a fifth of their range, so the shift isn't given as a value.", "The remaining notes are on the crystal's structure and ground state.", "r²SCAN+rVV10 can choose the wrong magnetic order in a metal."]}, "run_times": {"this_property": ["r²SCAN+rVV10 single point with electric field gradients (24 atoms, 224 k-points, spin-polarised): 5.0 min on 16 vCPUs (Intel Xeon).", "r²SCAN+rVV10 single point with electric field gradients on a coarser k-mesh as a check (24 atoms, 120 k-points, spin-polarised): 3.0 min on 16 vCPUs (Intel Xeon).", "r²SCAN+rVV10 single point (24 atoms, 160 k-points, spin-polarised): 6.1 min on 16 vCPUs (Intel Xeon).", "Together these used 3.8 vCPU-hours."]}}